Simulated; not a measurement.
{"formula": "Ag2GeS3", "space_group": "Cmc2_1", "property": "electronic permittivity and Born charges", "method": {"name": "HSE06 perturbation theory, with the ions held, on the structure from r²SCAN", "program": "dft", "known_error": "In our tests of HSE06 on 19 crystals without moments, the electronic permittivity was typically 2% from the measured one, and at worst 35% too low."}, "notes": ["The structure's stability wasn't tested in HSE06.", "The remaining notes are on the crystal's structure and ground state.", "r²SCAN puts Cu's and Ag's filled d levels too high, so such a compound's gap is typically 0.6 to 1.1 eV too narrow, and can close."], "caution": "Some of these results are doubtful; see the notes after them.", "structure": {"cell": {"a": 11.823, "b": 7.039, "c": 6.45}, "sites": [["Ag", "8b", 0.1553, 0.1472, 0], ["Ge", "4a", 0, 0.3411, 0.4718], ["S", "4a", 0, 0.3587, 0.8354], ["S", "8b", 0.1563, 0.196, 0.389]], "relaxed_in": "r²SCAN", "starting_structure": "a calculated one from the Materials Project"}, "values": {"electronic_permittivity": null, "refractive_index": null, "principal_refractive_indices": null, "birefringence": null, "reflectance_below_the_gap": null, "electronic_polarisability_Å3_per_formula_unit": null, "electronic_permittivity_tensor": null, "born_charges_e": null}, "ground_state": {"method": "r²SCAN", "program": "dft", "energy_above_hull_meV_per_atom": 0, "magnetic_order": "none"}, "notes_on_the_results": {"notes": ["The numbers that follow are only as calculated, and are too unsure to count as results. The response to a field didn't converge with the k-points of our usual mesh, and no finer one was run.", "Electronic permittivity ε∞, with the ions held: 5.91 along a, 6.02 along b and 6.45 along c, with a mean of 6.12. Well below the gap and above the vibrations, the mean gives a refractive index of 2.475, and the birefringence is 0.108.", "Born charges in e, as means over directions: Ag +1.11, Ge +3.09, S1 −1.96 (principal values −3.47, −1.50 and −0.91), S2 −1.68 (principal values −2.43, −1.34 and −1.27).", "Where the gap without exact exchange is narrow or closed, as it is here, HSE06's electronic permittivity can be far off."]}, "run_times": {"this_property": ["HSE06 single point (12 atoms, 36 k-points): 2.1 min on 16 vCPUs (AMD EPYC).", "HSE06 DFPT permittivity and Born charges with their ground state (12 atoms, 36 k-points): 12 min on 16 vCPUs (AMD EPYC).", "Together these used 3.9 vCPU-hours."]}}